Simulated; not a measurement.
{"series": "Loss of OH from Sn(OH)2Z2 as a radical, in the gas", "what_changes": "the ligand Z, which stays", "about": "These values are gathered from the members' own records, and the series may have further members that aren't given here. A pair of members is compared in the methods that have both. The methods disagree on it if two put it in opposite orders, each by more than any stated margin, and it's otherwise too close to tell if one is within that margin. Signs are counted likewise. A percentage is null where the mean size is within the margin. Agreement between methods doesn't show that they're right.", "quantities": [{"quantity": "the reaction's enthalpy at 298 K, in kJ/mol", "methods_and_checks": ["Single points, in Gaussian bases, on PBE0-D3(BJ) structures, with shared vibrational and spin–orbit terms. CCSD(T) is in a triple-zeta basis, with MP2's correction to quadruple zeta. A member may never have been made. The check that follows covers only the members that are marked as within it. On 36 measured main-group bond enthalpies (nearly all to H, halogens or alkyls, and none of them to Ga or In), ωB97M-V is off by a mean of 10 kJ/mol (3.1%), and passes the marks that were set beforehand."], "members": [{"member": "SnMe2(OH)2 (Z = Me)", "ωB97M-V": 396.4, "PBE0-D3(BJ)": 382.7, "r²SCAN-D4": 380.8, "ωB97M(2)": 403.9, "CCSD(T)": 401.5}, {"member": "SnF2(OH)2 (Z = F)", "ωB97M-V": 360.2, "PBE0-D3(BJ)": 347.5, "r²SCAN-D4": 344.8, "ωB97M(2)": 368.9, "CCSD(T)": 370.5}, {"member": "SnCl2(OH)2 (Z = Cl)", "ωB97M-V": 357.7, "PBE0-D3(BJ)": 343.7, "r²SCAN-D4": 342.2, "ωB97M(2)": 367.3, "CCSD(T)": 364.8}], "agreement": {"margin": 4.0, "all methods": {"on_each_member's_sign": {"agree": 3, "disagree": 0}, "on_each_pair's_order": {"agree": 2, "disagree": 0, "too_close_to_tell": 1}}, "PBE0-D3(BJ) against ωB97M-V": {"on_each_member's_sign": {"agree": 3, "disagree": 0}, "on_each_pair's_order": {"agree": 2, "disagree": 0, "too_close_to_tell": 1}, "mean_difference": -13.5, "mean_absolute_difference_as_percent_of_the_mean_size": 3.6, "mean_absolute_difference_in_changes_between_members_as_percent_of_their_mean_size": 3.4}, "r²SCAN-D4 against ωB97M-V": {"on_each_member's_sign": {"agree": 3, "disagree": 0}, "on_each_pair's_order": {"agree": 2, "disagree": 0, "too_close_to_tell": 1}, "mean_difference": -15.5, "mean_absolute_difference_as_percent_of_the_mean_size": 4.2, "mean_absolute_difference_in_changes_between_members_as_percent_of_their_mean_size": 0.5}, "ωB97M(2) against ωB97M-V": {"on_each_member's_sign": {"agree": 3, "disagree": 0}, "on_each_pair's_order": {"agree": 2, "disagree": 0, "too_close_to_tell": 1}, "mean_difference": 8.6, "mean_absolute_difference_as_percent_of_the_mean_size": 2.3, "mean_absolute_difference_in_changes_between_members_as_percent_of_their_mean_size": 5.4}, "CCSD(T) against ωB97M-V": {"on_each_member's_sign": {"agree": 3, "disagree": 0}, "on_each_pair's_order": {"agree": 2, "disagree": 0, "too_close_to_tell": 1}, "mean_difference": 7.5, "mean_absolute_difference_as_percent_of_the_mean_size": 2.0, "mean_absolute_difference_in_changes_between_members_as_percent_of_their_mean_size": 13.4}}}, {"quantity": "the length of the bond that breaks, in Å", "methods_and_checks": ["Relaxed in PBE0-D3(BJ), in the DFT code. On 33 measured gas-phase bond lengths, PBE0-D3(BJ) is off by a mean of 0.009 Å (0.5%), and passes the marks that were set beforehand."], "members": [{"member": "SnMe2(OH)2 (Z = Me)", "PBE0-D3(BJ)": 1.976}, {"member": "SnF2(OH)2 (Z = F)", "PBE0-D3(BJ)": 1.924}, {"member": "SnCl2(OH)2 (Z = Cl)", "PBE0-D3(BJ)": 1.933}]}]}